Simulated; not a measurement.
{"series": "Capture at the levels of Re_Ga in wurtzite GaN", "what_changes": "the charge", "about": "These values are gathered from the members' own records, and the series may have further members that aren't given here. A pair of members is compared in the methods that have both. The methods disagree on it if two put it in opposite orders, each by more than any stated margin, and it's otherwise too close to tell if one is within that margin. Signs are counted likewise. A percentage is null where the mean size is within the margin. Agreement between methods doesn't show that they're right.", "quantities": [{"quantity": "the level above the valence band, in eV", "methods_and_checks": ["DFT, in supercells of 120 to 224 sites, with the screened hybrid HSE06, r²SCAN with 1/ε∞ of exact exchange (DD-r²SCAN), the middle-range hybrid HISS and plain r²SCAN. Each has its own band edges and its own curves, along the line between the two charges' minima. A small v is a vacancy. HSE06's levels passed their lab check, missing 55 measured ones, mostly in Si, Ge and GaN, by 0.13 eV on average (10% of the gap), while HISS's and r²SCAN's failed it. HSE06's differences within a host missed by 0.14 eV, nearly their own mean size, its only three in oxides were about 0.4 eV too shallow, and no gate oxide or silicon nitride was checked."], "members": [{"member": "(+4/+3)", "note": "Its own record has further notes. It's outside the gap in r²SCAN.", "HSE06": 0.2, "HISS": 0.38, "r²SCAN": -0.2}, {"member": "(+3/+2)", "HSE06": 0.47, "HISS": 0.62, "r²SCAN": 0.05}, {"member": "(+2/+1)", "HSE06": 2.03, "DD-r²SCAN": 2.31, "HISS": 2.29, "r²SCAN": 1.63}, {"member": "(+1/0)", "note": "It's outside the gap in r²SCAN.", "HSE06": 2.87, "DD-r²SCAN": 3.12, "HISS": 3.19, "r²SCAN": 2.38}]}, {"quantity": "the mean of the two charges' relaxation energies, in eV", "methods_and_checks": ["DFT, in supercells of 120 to 224 sites, with the screened hybrid HSE06, r²SCAN with 1/ε∞ of exact exchange (DD-r²SCAN), the middle-range hybrid HISS and plain r²SCAN. Each has its own band edges and its own curves, along the line between the two charges' minima. A small v is a vacancy. These missed their lab check: 20 in HSE06, mostly in GaN, were too large by 0.17 eV on average (53% of their mean), as an offset and not a factor, though changes within a host were good to 28%."], "members": [{"member": "(+4/+3)", "note": "Its own record has further notes.", "HSE06": 0.61, "DD-r²SCAN": 0.63, "HISS": 0.7, "r²SCAN": 0.53}, {"member": "(+3/+2)", "HSE06": 0.61, "DD-r²SCAN": 0.63, "HISS": 0.7, "r²SCAN": 0.54}, {"member": "(+2/+1)", "HSE06": 0.56, "HISS": 0.63, "r²SCAN": 0.52}, {"member": "(+1/0)", "HSE06": 0.51, "DD-r²SCAN": 0.52, "HISS": 0.57, "r²SCAN": 0.45}]}, {"quantity": "the classical barrier to capturing an electron, in eV, where the level is in the gap and the curves give one under 2.5", "methods_and_checks": ["DFT, in supercells of 120 to 224 sites, with the screened hybrid HSE06, r²SCAN with 1/ε∞ of exact exchange (DD-r²SCAN), the middle-range hybrid HISS and plain r²SCAN. Each has its own band edges and its own curves, along the line between the two charges' minima. A small v is a vacancy. These missed their lab check: half of 16 in HSE06 were 0.12 to 2.3 eV where the measured activation energy is under 0.09, so a high one doesn't show that the real capture is slow."], "members": [{"member": "(+4/+3)", "note": "Its own record has further notes. HSE06's rests on an extended curve."}, {"member": "(+3/+2)"}, {"member": "(+2/+1)", "note": "HSE06's, DD-r²SCAN's, HISS's and r²SCAN's rest on an extended curve.", "r²SCAN": 0.04}, {"member": "(+1/0)", "HSE06": 0.01, "DD-r²SCAN": 0.0, "HISS": 0.04}]}, {"quantity": "the classical barrier to capturing a hole, in eV, where the level is in the gap and the curves give one under 2.5", "methods_and_checks": ["DFT, in supercells of 120 to 224 sites, with the screened hybrid HSE06, r²SCAN with 1/ε∞ of exact exchange (DD-r²SCAN), the middle-range hybrid HISS and plain r²SCAN. Each has its own band edges and its own curves, along the line between the two charges' minima. A small v is a vacancy. These missed their lab check: half of 16 in HSE06 were 0.12 to 2.3 eV where the measured activation energy is under 0.09, so a high one doesn't show that the real capture is slow."], "members": [{"member": "(+4/+3)", "note": "Its own record has further notes.", "HSE06": 0.07, "DD-r²SCAN": 0.03, "HISS": 0.04}, {"member": "(+3/+2)", "HSE06": 0.01, "DD-r²SCAN": 0.0, "HISS": 0.0}, {"member": "(+2/+1)"}, {"member": "(+1/0)", "note": "HSE06's is over 2.5."}]}]}